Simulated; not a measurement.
{"formula": "YHf2F11", "space_group": "Ibam", "property": "refractive index and optical absorption", "method": {"name": "r²SCAN by independent particles, moved to HSE06's gap, without excitons, local fields, phonons or spin–orbit coupling", "program": "dft", "known_error": "In our tests on 54 crystals with direct gaps over 1.2 eV, it missed the refractive index measured below the gap by 3% on average, while Abbe numbers were about a quarter too high, and absorption near the edge was often only half the measured."}, "notes": ["The onsets rest on HSE06's gap, which is too narrow in such halides, and leave out excitons, which lower a real edge and so take back part of that error. In our tests on five, that gap lay from 1.5 eV under the measured edge of absorption to 0.3 above it.", "The remaining notes are on the crystal's structure and ground state.", "The gap of a halide in r²SCAN is typically 25 to 35% too narrow, by our tests."], "structure": {"cell": {"a": 7.698, "b": 9.872, "c": 10.589}, "sites": [["Y", "4a", 0, 0, 0.25], ["Hf", "8j", 0.1365, 0.3186, 0], ["F", "4d", 0.5, 0, 0], ["F", "8j", 0.129, 0.7176, 0], ["F", "16k", 0.1011, 0.1814, 0.1399], ["F", "16k", 0.2297, 0.0751, 0.3675]], "relaxed_in": "r²SCAN", "starting_structure": "a calculated one from the Alexandria database"}, "values": {"refractive_index_at_long_wavelengths": 1.5, "electronic_permittivity": 2.24, "refractive_index_at_589_nm": 1.51, "refractive_index_at_589_nm_by_polarisation": {"along a": 1.51, "along b": 1.51, "along c": 1.49}, "birefringence_at_long_wavelengths": 0.019, "birefringence_at_589_nm": 0.02, "abbe_number": 92, "onset_of_direct_absorption_at_1_per_μm_eV": 9.19, "onset_above_band_gap_eV": 0.31, "onset_of_direct_absorption_at_10_per_μm_eV": 9.64, "direct_absorption_at_589_nm_per_μm": 0, "efficiency_of_an_ideal_solar_cell_0.5_μm_thick_by_direct_absorption_percent": 0.0}, "ground_state": {"method": "r²SCAN", "program": "dft", "energy_above_hull_meV_per_atom": 7, "magnetic_order": "none"}, "notes_on_the_results": {"notes": ["Every transition is moved up by 1.56 eV, which makes the least direct gap 8.97 eV, as in HSE06. The band gap in HSE06 is 8.88 eV, and without phonons nothing is absorbed between the two.", "The transition across r²SCAN's least direct gap, at Γ, is weak: its Kane energy 2|p|²/m is 0.03 eV, as a mean over polarisations (0.08 along a, 0.00 along b and 0.00 along c). That is summed over the 2 transitions within about 0.03 eV of the lowest. The first transition at that point whose mean Kane energy is 1 eV or more lies 1.03 eV higher.", "Some polarisation reaches 1 per μm at 9.07 eV, and at 9.32 eV all of them do, a spread of 0.25 eV. By axis, it is first reached at 9.32 eV along a, 9.07 eV along b and 9.25 eV along c.", "Up to 16 eV, the mean ε₂, smoothed, has peaks of 2.0 at 10.4 eV and 3.4 at 13.4 eV."]}, "run_times": {"this_property": ["HSE06 single point with band energies (28 atoms, 16 k-points, bands at 5 k-points): 52 s on 16 vCPUs (AMD EPYC).", "r²SCAN single point with independent-particle optics, 2 runs (28 atoms, 45 k-points): 37 s (1 k-point for the optics, 94 empty bands) and 14 min (128 empty bands) on 4 vCPUs (AMD EPYC).", "Together these used 72 vCPU-minutes."]}}